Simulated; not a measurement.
{"formula": "Cd4ZnSe5", "space_group": "R3m", "property": "Seebeck coefficient against doping and temperature", "of": {"carriers": "holes"}, "method": {"name": "Boltzmann equation at a constant relaxation time, on r²SCAN's bands with spin–orbit coupling and without rVV10", "program": "The DFT code and BoltzTraP2 26.3.1", "known_error": "In our tests on 18 doped crystals with gaps under 1 eV in r²SCAN, it missed 76 measured coefficients by 24 μV/K in the median, and nine in ten by under 100. Our checks add no k-points between the lines that a note describes, so a value can occasionally be off by several times what they show, above all where many bands cross near an edge, as in a supercell."}, "notes": ["Each mass is that of one parabolic band with as many holes and the same conductivity or Seebeck coefficient.", "The values without an axis are for grains of all orientations side by side.", "While one sign of carrier conducts, the coefficient depends on how the relaxation time changes with energy, and not on its length. The second set of values has scattering in proportion to the density of states, which in doped crystals missed measurements by more, nearly always falling short, and sometimes had the wrong sign.", "Doping only moves the Fermi level in the static crystal's bands, which is crude at 10²¹ per cm³. Phonon drag and polarons are left out, and whether the crystal can be so doped or so heated isn't calculated."], "caution": "Some of these results are doubtful; see the notes after them.", "values": {"net_doping_per_cm3": [1e+18, 1e+19, 1e+20, 1e+21], "seebeck_coefficient_microvolt_per_K": {"300 K": [451, 264, 122, 47], "600 K": [586, 391, 213, 94], "900 K": [639, 469, 281, 135]}, "seebeck_coefficient_with_scattering_by_density_of_states_microvolt_per_K": {"300 K": [355, 170, 60, 19], "600 K": [484, 290, 126, 40], "900 K": [96, 358, 184, 65]}, "seebeck_coefficient_by_axis_microvolt_per_K": {"a": {"300 K": [446, 259, 116, 45], "600 K": [580, 384, 208, 91], "900 K": [639, 464, 276, 132]}, "c": {"300 K": [501, 314, 162, 53], "600 K": [626, 429, 240, 105], "900 K": [638, 496, 303, 145]}}, "conductivity_over_relaxation_time_1e18_per_ohm_m_s": {"300 K": [0.038, 0.35, 2.8, 21], "600 K": [0.028, 0.28, 2.6, 21], "900 K": [0.025, 0.25, 2.4, 21]}, "conductivity_over_relaxation_time_by_axis_1e18_per_ohm_m_s": {"a": {"300 K": [0.051, 0.48, 3.6, 27], "600 K": [0.037, 0.36, 3.3, 26], "900 K": [0.032, 0.31, 3.0, 26]}, "c": {"300 K": [0.011, 0.1, 1.1, 11], "600 K": [0.012, 0.12, 1.2, 12], "900 K": [0.012, 0.12, 1.2, 12]}}, "undoped_seebeck_coefficient_microvolt_per_K": {"600 K": -671, "900 K": -454}, "undoped_seebeck_coefficient_with_scattering_by_density_of_states_microvolt_per_K": {"600 K": -831, "900 K": -549}, "undoped_seebeck_coefficient_by_axis_microvolt_per_K": {"a": {"600 K": -616, "900 K": -420}, "c": {"600 K": -796, "900 K": -531}}, "undoped_conductivity_over_relaxation_time_1e18_per_ohm_m_s": {"600 K": 0.00023, "900 K": 0.011}, "undoped_conductivity_over_relaxation_time_by_axis_1e18_per_ohm_m_s": {"a": {"600 K": 0.00024, "900 K": 0.011}, "c": {"600 K": 0.00021, "900 K": 0.01}}, "undoped_carriers_of_each_sign_per_cm3": {"600 K": 900000000000000.0, "900 K": 4.6e+16}, "fermi_level_below_the_valence_band_top_eV": {"300 K": [-0.07, -0.01, 0.08, 0.29], "600 K": [-0.21, -0.09, 0.05, 0.27], "900 K": [-0.38, -0.2, -0.01, 0.25]}, "conductivity_mass_in_electron_masses": {"300 K": [0.75, 0.79, 1.0, 1.3], "600 K": [1.0, 1.0, 1.1, 1.3], "900 K": [1.1, 1.1, 1.2, 1.3]}, "seebeck_mass_in_electron_masses": {"300 K": [0.72, 0.76, 1.0, 1.6], "600 K": [1.0, 1.0, 1.2, 1.7], "900 K": [1.3, 1.3, 1.4, 1.8]}, "highest_power_factor_over_relaxation_time_1e10_W_per_m_K2_s": {"300 K": 4.7, "600 K": 19, "900 K": 38}, "doping_at_that_power_factor_per_cm3": {"300 K": 1e+21, "600 K": 1e+21, "900 K": 1e+21}, "seebeck_coefficient_at_that_power_factor_microvolt_per_K": {"300 K": 47, "600 K": 94, "900 K": 135}, "with_a_coefficient_of_at_least_100_microvolt_per_K": {"highest_power_factor_over_relaxation_time_1e10_W_per_m_K2_s": {"300 K": 4.4, "600 K": 18}, "doping_at_that_power_factor_per_cm3": {"300 K": 2e+20, "600 K": 8e+20}, "seebeck_coefficient_at_that_power_factor_microvolt_per_K": {"300 K": 100, "600 K": 100}}, "gap_of_these_bands_eV": 0.99}, "structure": {"cell": {"a": 4.24, "c": 52.336}, "sites": [["Cd", "3a", 0, 0, 0], ["Cd", "3a", 0, 0, 0.1965], ["Cd", "3a", 0, 0, 0.4018], ["Cd", "3a", 0, 0, 0.5983], ["Zn", "3a", 0, 0, 0.7986], ["Se", "3a", 0, 0, 0.0503], ["Se", "3a", 0, 0, 0.2468], ["Se", "3a", 0, 0, 0.4523], ["Se", "3a", 0, 0, 0.6485], ["Se", "3a", 0, 0, 0.8452]], "relaxed_in": "r²SCAN+rVV10", "starting_structure": "a calculated one from the Alexandria database"}, "ground_state": {"method": "r²SCAN+rVV10", "program": "dft", "energy_above_hull_meV_per_atom": 18, "magnetic_order": "none"}, "notes_on_the_results": {"notes": ["The undoped crystal's own electrons and holes change the coefficient by 10 μV/K or more up to 10¹⁸ per cm³ at 900 K, and the second set's often at heavier doping and lower temperature too. Those values hang on the gap, and on giving electrons and holes the same relaxation time. r²SCAN usually makes a gap too narrow. HSE06 gives these bands a gap of 1.45 eV.", "The bands have a gap of 0.99 eV, against a gap of 1.10 eV without spin–orbit coupling.", "The sums count the calculated bands' states within 1.2 eV of the band edges, with BoltzTraP2's limit on the Fermi function's argument (fd._FD_XMAX) set to 60. For the second set, our script finds the mean squared velocity at each energy in bins of 0.005 meV, on up to eight randomly shifted k-meshes.", "BoltzTraP2 interpolated the bands from 457 k-points that symmetry leaves distinct, and misses further points near the edges by about 1 meV. The crystal's lattice planes lie up to 17.4 Å apart, so each k-point near a band edge was put on a line of 16 across the zone, at right angles to those planes. As a check, the sums were repeated with lines of half as many, and with a Fourier series that is smoother from one line to the next, each time with other random shifts. That changes the given tables of Seebeck coefficients and conductivities by 4% or less, with a coefficient's size taken as at least 86 μV/K and at most 500.", "The undoped values hang on the gap, and the coefficient above all on the assumption that electrons and holes have the same relaxation time. At 600 and 900 K they hold only for a perfect crystal, since a real one's defects can outnumber so few carriers. At 300 K so few carriers cross the gap that they aren't given.", "The highest power factor is sought among the dopings of 10¹⁷ to 10²¹ per cm³ that give the coefficient the carriers' own sign, and leave the Fermi level within 0.5 eV of the gap. At 300, 600 and 900 K it is still rising at one of those limits. At 300 and 600 K its coefficient is under 100 μV/K in size, so the carriers' own conduction of heat would leave a poor thermoelectric.", "The remaining notes are on the crystal's structure and ground state.", "At its size, the gap in r²SCAN+rVV10 is typically 20 to 40% too narrow, by our tests, and can be under half the real one."]}, "run_times": {"this_property": ["r²SCAN single point, 2 runs (10 atoms): 15 s (49 k-points) and 31 s (169 k-points) on 4 vCPUs (AMD EPYC).", "r²SCAN single point with band energies, 2 runs (10 atoms, 49 k-points): 15 s (bands at 3 k-points) and 25 s (bands at 28 k-points) on 4 vCPUs (AMD EPYC).", "r²SCAN+SOC single point with band energies, 6 runs (10 atoms, 49 k-points): from 18 s (bands at 20 k-points) to 2.0 min (bands at 194 k-points) on 16 vCPUs, summing to 5.2 min.", "BoltzTraP2, band interpolation and Boltzmann transport, 3 runs (10 atoms, 26 bands): from 31 s (457 irreducible k-points) to 46 s (237 irreducible k-points) on 4 vCPUs (AMD EPYC), summing to 2.0 min.", "Together these used 97 vCPU-minutes."]}}